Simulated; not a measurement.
{"formula": "Li6LaPd2", "space_group": "P4/mmm", "property": "electric field gradients and quadrupole couplings", "method": {"name": "r²SCAN", "program": "our DFT code", "known_error": "In our tests on 74 crystals, 83 quadrupole couplings of various elements lay typically 10% from the measured ones, and within 25% four times in five, though small ones can be far off."}, "notes": ["The gradients are for atoms at rest. Vzz is the tensor's principal value of largest size. A coupling is the size of eQVzz/h, for the isotope's tabulated quadrupole moment Q (Stone, IAEA, INDC(NDS)-0833, 2021). A site's number counts its element's sites in the structure's order.", "The gradient at Pd is what is left of large parts that cancel. In our repeats of gradients over 0.3 × 10²¹ V/m² that passed our other checks, our DFT code's and VASP's sizes differed by over a quarter at 3 of 36 sites of Pd and 12 of 55 of Pt."], "caution": "Some of these results are doubtful; see the notes after them.", "structure": {"cell": {"a": 4.028, "c": 10.909}, "sites": [["Li", "1a", 0, 0, 0], ["Li", "1c", 0.5, 0.5, 0], ["Li", "4i", 0, 0.5, 0.2196], ["La", "1b", 0, 0, 0.5], ["Pd", "2h", 0.5, 0.5, 0.3762]], "relaxed_in": "r²SCAN", "starting_structure": "a calculated one from the Alexandria database"}, "values": {"sites": {"Li1": {"Vzz_1e21_V_per_m2": 0.02}, "Li2": {"Vzz_1e21_V_per_m2": 0.01}, "Li3": {"Vzz_1e21_V_per_m2": 0.11, "asymmetry": 0.55, "isotope": "7Li", "quadrupole_coupling_size_MHz": 0.104, "highest_NQR_line_MHz": 0.054}, "La": {"Vzz_1e21_V_per_m2": 5.68, "asymmetry": 0.0, "Vzz_axis": "along c", "isotope": "139La", "quadrupole_coupling_size_MHz": 28.3, "highest_NQR_line_MHz": 6.06}, "Pd": {"Vzz_1e21_V_per_m2": -10.1, "asymmetry": 0.0, "isotope": "105Pd", "quadrupole_coupling_size_MHz": 161, "highest_NQR_line_MHz": 48.3}}}, "ground_state": {"method": "r²SCAN", "program": "our DFT code", "energy_above_hull_meV_per_atom": 6, "magnetic_order": "none"}, "notes_on_the_results": {"notes": ["At Li1, Li2, Li3 and Pd, a coarser mesh of k-points may change the gradient by up to a quarter, or by 0.04 × 10²¹ V/m² where it is small.", "At Li1 the asymmetry comes out as 0.00, and 7Li's coupling and highest NQR line as 0.02 and 0.01 MHz. Only Vzz is given as a value, and it shows only that the gradient is near zero, since in a metal so small a one may be mostly the k-mesh's noise.", "At Li2 the asymmetry comes out as 0.00, and 7Li's coupling and highest NQR line as 0.013 and 0.006 MHz. Only Vzz is given as a value, and it shows only that the gradient is near zero, since in a metal so small a one may be mostly the k-mesh's noise."]}, "run_times": {"this_property": ["Our DFT code, r²SCAN single point with electric field gradients (9 atoms, 2,250 k-points): 5 s on 16 vCPUs (AMD EPYC).", "Our DFT code, r²SCAN single point with electric field gradients (9 atoms, 968 k-points): 19 s on 4 vCPUs (Intel Xeon).", "Together these used 2.6 vCPU-minutes."]}}